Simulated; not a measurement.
{"formula": "C4H14Cl4N2Pd", "space_group": "P2_1/c", "property": "Bader charges", "method": {"name": "r²SCAN+rVV10, with Bader's analysis of the density", "program": "our DFT code", "known_error": "In our tests on over 100 crystals, our DFT code's and VASP's mean charges of an element differed by 0.01 e in the median, and by about 0.3 e at most, in perchlorates, where our DFT code's match a calculation with all the electrons."}, "notes": ["Sites are numbered by element in the order of the structure's list, and are given only where an element's atoms differ by 0.05 e or more.", "A Bader charge is not an oxidation state: in a salt it's usually smaller, and in an alloy it also counts how the atoms share the space.", "Our own script averages the atoms' charges, and gives any maximum of the density on a bond between two like atoms of a non-metal or metalloid to those atoms."], "caution": "The crystal's structure or ground state is in some doubt; see the notes after the results.", "values": {"mean_charges_e": {"N": -1.13, "H": 0.23, "Pd": 0.69, "C": 0.15, "Cl": -0.57}, "charges_of_unlike_sites_e": {"H1": 0.48, "H2": 0.48, "H3": 0.48, "H4": 0.08, "H5": 0.03, "H6": 0.07, "H7": 0.02, "C1": 0.28, "C2": 0.02}, "mean_basin_volumes_Å3": {"N": 12.6, "H": 4.6, "Pd": 16.9, "C": 8.1, "Cl": 28.6}}, "structure": {"cell": {"a": 9.014, "b": 7.552, "c": 7.683, "beta": 104.04}, "sites": [["N", "4e", 0.2204, 0.0418, 0.5648], ["H", "4e", 0.1498, 0.0506, 0.6515], ["H", "4e", 0.1599, 0.5174, 0.948], ["H", "4e", 0.2445, 0.1715, 0.5374], ["H", "4e", 0.3178, 0.6919, 0.1793], ["H", "4e", 0.3978, 0.6447, 0.894], ["H", "4e", 0.4177, 0.0019, 0.7705], ["H", "4e", 0.4495, 0.1825, 0.4185], ["Pd", "2a", 0, 0, 0], ["C", "4e", 0.3598, 0.5641, 0.1465], ["C", "4e", 0.4629, 0.586, 0.0194], ["Cl", "4e", 0.0335, 0.7064, 0.7316], ["Cl", "4e", 0.2643, 0.0395, 0.0544]], "relaxed_in": "r²SCAN+rVV10", "starting_structure": "a measured one from the Crystallography Open Database"}, "ground_state": {"method": "r²SCAN+rVV10", "program": "our DFT code", "energy_above_hull_meV_per_atom": 45, "magnetic_order": "none"}, "notes_on_the_results": {"notes": ["The remaining notes are on the crystal's structure and ground state.", "In our tests on crystals of molecules, so narrow a gap in r²SCAN+rVV10 was typically 25 to 40% narrower than HSE06's."]}, "run_times": {"this_property": ["Our DFT code, r²SCAN+rVV10 single point with Bader charges (50 atoms, 80 k-points): 26 s on 16 vCPUs (AMD EPYC)."]}}